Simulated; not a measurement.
{"formula": "C16H12Br2CuN4", "space_group": "P-1", "property": "relaxed structure and formation energy", "method": {"name": "r²SCAN+rVV10", "program": "dft", "known_error": "On molecular and organic crystals with hydrogen in our tests, none with a Hubbard U, it put 14 formation energies 0.1 eV per atom below their measured enthalpies, and made volumes 5% too small, on average. Its competing phases and elements may have used any of our builds. Put on one zero, their energies agreed within 0.13 meV per atom in nine of ten, but about one magnetic run in fifty ended in another state."}, "notes": ["The hull is built from a list of measured and predicted phases of these elements, in the same method. Most of those were relaxed by a learned potential and then loosely by DFT, which in a few left the potential's cell as it was.", "In our tests the cohesive energies of 22 transition metals missed by 0.4 eV per atom on average, and a compound carries its elements' errors in proportion.", "The formation energy leaves out zero-point energy, which matters with so much hydrogen.", "The cohesive energy is relative to free atoms, and not to free molecules.", "An organic compound can lie far above the hull and still keep, since its bonds change only over high barriers.", "The groups are judged by their atoms' distances, and leave out bonds to metals.", "A label such as C1 counts that element's sites, in the structure's order.", "The formation energy is relative to fcc Cu, graphite, N₂ molecules, H₂ molecules and solid Br₂.", "Our list of phases has no other structure of this formula, so none was compared.", "r²SCAN binds monovalent Cu in halides too weakly against divalent Cu and the metal, by 0.3 to 0.5 eV for each Cu atom in our tests against measurement. So it makes the real CuCl, CuBr and CuI unstable, and halides with less Cu too stable.", "Without a U, the gap in r²SCAN+rVV10 of a compound with moments on an open d shell can be several times too narrow.", "r²SCAN+rVV10 can choose the wrong magnetic order, or give one to a crystal that really has none."], "values": {"formation_energy_eV_per_atom": -0.037, "energy_above_hull_meV_per_atom": 227, "cohesive_energy_eV_per_atom": 5.11, "band_gap_eV": 1.08, "gap_is_direct": true, "least_direct_gap_eV": 1.08, "density_g_per_cm3": 2.13, "volume_Å3_per_atom": 10.8, "magnetic_order": "antiferromagnetic", "kind_of_order_is_decided_in_this_method": true, "net_moment_μB_per_formula_unit": 0.0, "covalent_groups_of_non_metals_per_formula_unit": {"C16H12N4": 1}, "dimensions_of_bonding": 0, "is_polar": false, "nearest_neighbours_Å": {"C–H": 1.08, "C–N": 1.32, "C–C": 1.37, "Cu–N": 1.95, "Cu–Br": 2.39}, "neighbours": {"Cu": "3 N (1 at 1.95, 1 at 2.07 and 1 at 2.08 Å) and 2 Br at 2.39 and 2.54 Å", "C1, C5, C7, C8, C9, C12 and C16": "1 H at 1.08 to 1.09 Å and 2 C at 1.37 to 1.43 Å (C–C–C 106 to 122°)", "C2": "2 N at 1.32 and 1.39 Å and 1 C at 1.40 Å", "C3, C10 and C15": "1 N at 1.33 to 1.36 Å and 2 C at 1.40 to 1.48 Å", "C4": "3 H (2 at 1.09 and 1 at 1.10 Å) and 1 C at 1.48 Å", "C6 and C14": "1 H at 1.08 Å, 1 N at 1.32 to 1.36 Å and 1 C at 1.37 to 1.40 Å (N–C–C 107 to 122°)", "C11 and C13": "3 C at 1.40 to 1.43 Å", "N1": "1 C at 1.33 Å, 1 N at 1.37 Å (C–N–N 106°) and 1 Cu at 2.07 Å", "N2": "2 C at 1.36 and 1.39 Å and 1 N at 1.37 Å", "N3 and N4": "2 C at 1.32 to 1.36 Å (118 to 120° apart) and 1 Cu at 1.95 to 2.08 Å", "H1, H2, H3, H4, H5, H6, H7, H8, H9, H10, H11 and H12": "1 C at 1.08 to 1.10 Å", "Br1 and Br2": "1 Cu at 2.39 to 2.54 Å"}, "shortest_distances_of_other_pairs_Å": {"Cu–C": 2.83}, "lowest_mixture_of_other_formulas": [{"formula": "C", "share_of_atoms": 0.443}, {"formula": "NH4Br", "space_group": "P-43m", "share_of_atoms": 0.343, "formation_energy_eV_per_atom": -0.6, "structure_is_from": "the Materials Project"}, {"formula": "NH3", "space_group": "P2_13", "share_of_atoms": 0.114, "formation_energy_eV_per_atom": -0.365, "structure_is_from": "the Materials Project"}, {"formula": "C3H6N6", "space_group": "P2_1/c", "share_of_atoms": 0.071, "formation_energy_eV_per_atom": -0.23}, {"formula": "Cu", "share_of_atoms": 0.029}], "energy_above_that_mixture_meV_per_atom": 227}, "structure": {"cell": {"a": 7.906, "b": 9.053, "c": 10.665, "alpha": 91.64, "beta": 94.15, "gamma": 96.57}, "sites": [["Cu", "2i", 0.2135, 0.2175, 0.2688], ["C", "2i", 0.0318, 0.7768, 0.1511], ["C", "2i", 0.0489, 0.9309, 0.1769], ["C", "2i", 0.1684, 0.76, 0.8512], ["C", "2i", 0.1717, 0.5978, 0.8328], ["C", "2i", 0.1715, 0.7022, 0.1811], ["C", "2i", 0.2326, 0.9991, 0.9112], ["C", "2i", 0.2495, 0.9484, 0.5788], ["C", "2i", 0.2685, 0.8005, 0.557], ["C", "2i", 0.2964, 0.8646, 0.913], ["C", "2i", 0.3253, 0.9317, 0.262], ["C", "2i", 0.3257, 0.7791, 0.2369], ["C", "2i", 0.3826, 0.1989, 0.6698], ["C", "2i", 0.3848, 0.0438, 0.6405], ["C", "2i", 0.4226, 0.7464, 0.596], ["C", "2i", 0.4669, 0.0215, 0.3237], ["C", "2i", 0.4788, 0.7156, 0.2717], ["N", "2i", 0.0337, 0.8272, 0.8131], ["N", "2i", 0.0742, 0.9743, 0.8504], ["N", "2i", 0.1901, 0.0034, 0.2316], ["N", "2i", 0.4478, 0.1667, 0.3454], ["H", "2i", 0.0862, 0.2799, 0.8942], ["H", "2i", 0.0992, 0.5558, 0.7456], ["H", "2i", 0.1153, 0.5407, 0.9116], ["H", "2i", 0.1313, 0.9922, 0.5493], ["H", "2i", 0.1656, 0.5834, 0.1617], ["H", "2i", 0.1657, 0.7234, 0.5116], ["H", "2i", 0.2829, 0.1093, 0.9486], ["H", "2i", 0.2687, 0.2493, 0.6409], ["H", "2i", 0.3035, 0.5726, 0.8344], ["H", "2i", 0.4195, 0.8398, 0.9516], ["H", "2i", 0.4411, 0.631, 0.5783], ["H", "2i", 0.4813, 0.5979, 0.251], ["Br", "2i", 0.1786, 0.4056, 0.4235], ["Br", "2i", 0.3339, 0.3518, 0.0831]], "relaxed_in": "r²SCAN+rVV10", "before_relaxation": {"source": "a measured one from the Crystallography Open Database", "space_group": "P-1", "cell": {"a": 8.096, "b": 9.067, "c": 10.991, "alpha": 92.38, "beta": 96.64, "gamma": 94.37}, "sites": [["Cu", "2i", 0.2158, 0.2232, 0.2752], ["C", "2i", 0.0453, 0.7875, 0.144], ["C", "2i", 0.058, 0.94, 0.1761], ["C", "2i", 0.1691, 0.7527, 0.8404], ["C", "2i", 0.1799, 0.5918, 0.8166], ["C", "2i", 0.1824, 0.7121, 0.1709], ["C", "2i", 0.2256, 0.9885, 0.9061], ["C", "2i", 0.2496, 0.9576, 0.5777], ["C", "2i", 0.2688, 0.8126, 0.5514], ["C", "2i", 0.2932, 0.855, 0.9029], ["C", "2i", 0.3311, 0.9337, 0.2608], ["C", "2i", 0.3345, 0.7843, 0.2306], ["C", "2i", 0.3794, 0.2016, 0.6754], ["C", "2i", 0.3819, 0.0489, 0.6419], ["C", "2i", 0.4215, 0.7535, 0.5877], ["C", "2i", 0.4716, 0.0198, 0.3251], ["C", "2i", 0.4844, 0.7164, 0.2636], ["N", "2i", 0.033, 0.8196, 0.805], ["N", "2i", 0.0683, 0.9652, 0.8464], ["N", "2i", 0.1968, 0.0095, 0.2321], ["N", "2i", 0.4507, 0.164, 0.3508], ["H", "2i", 0.054, 0.2602, 0.8944], ["H", "2i", 0.1127, 0.5597, 0.7411], ["H", "2i", 0.1401, 0.5386, 0.8826], ["H", "2i", 0.1487, 0.9965, 0.5532], ["H", "2i", 0.177, 0.6113, 0.1498], ["H", "2i", 0.1807, 0.7523, 0.5093], ["H", "2i", 0.277, 0.0776, 0.942], ["H", "2i", 0.2819, 0.2477, 0.6553], ["H", "2i", 0.2938, 0.5728, 0.8107], ["H", "2i", 0.4, 0.8355, 0.9355], ["H", "2i", 0.4332, 0.6543, 0.5682], ["H", "2i", 0.4902, 0.6163, 0.2439], ["Br", "2i", 0.1871, 0.4141, 0.4215], ["Br", "2i", 0.321, 0.3408, 0.0875]]}}, "measured": ["Measured at 298 K: a = 8.096 Å, b = 9.067 Å, c = 10.991 Å, α = 92.38°, β = 96.64° and γ = 94.37° (Chi et al., Dalton transactions, 2013; COD 7023560). The relaxed volume is 5.3% smaller. In the measured cell, the relaxed fractional coordinates put every atom but H within 0.21 Å of its measured place, and every H within 0.40 Å. A measured place of H is often rough, above all where it was found with X-rays, which hardly see H and put it too near the atom that it is bonded to."], "notes_on_the_results": {"notes": ["DFT reaches this structure both by itself and after a learned potential has taken the relaxation's first steps. No distortion of lower symmetry was looked for, except any that an order of spins or orbitals brings, so the crystal may be unstable against one.", "Its volume ends 5% smaller than in the measured structure from which it began. The calculation leaves out thermal and zero-point expansion.", "The strongest bonds, judged by their lengths, form separate CuC₁₆N₄H₁₂Br₂ groups, and the shortest contact between those is H–H at 2.28 Å. Between atoms other than H it is C–C at 3.23 Å.", "The spins lie 7.2 Å or more apart and hardly couple, so they would be paramagnetic at all but the lowest temperatures.", "The band gap is direct, at the zone-boundary point k = (0.5, −0.5, 0). The conduction bands are as low at the zone-boundary point k = (0.5, 0, 0), to within 0.01 eV. Here k is in the reciprocal axes of the conventional cell."]}, "run_times": {"relaxation_and_ground_state": ["The learned potential PET-MAD, first guess at the structure, which DFT may not use (70 atoms): 54 s on 4 vCPUs (AMD EPYC).", "r²SCAN+rVV10 single point, 27 runs: from 12 s (70 atoms, 20 k-points, light settings) to 41 s (70 atoms, 64 k-points, spin-polarised) on 16 vCPUs, summing to 10 min.", "r²SCAN+rVV10 relaxation, 5 runs (70 atoms, spin-polarised): from 43 s (12 k-points, 11 steps) to 77 s (60 k-points, 2 steps) on 16 vCPUs, summing to 4.9 min.", "r²SCAN+rVV10 single point with band energies, 2 runs (70 atoms, 60 k-points, spin-polarised): 1.7 min (bands at 45 k-points) and 3.4 min (bands at 84 k-points) on 16 vCPUs (AMD EPYC).", "Together these used 5.5 vCPU-hours."]}}